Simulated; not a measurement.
{"formula": "PbSe", "space_group": "Fm-3m", "property": "relaxed structure and ground state", "method": {"name": "r²SCAN+D3", "program": "dft", "in_general": "The crystal is relaxed with density functional theory in a plane-wave PAW code, using r²SCAN+D3, with spin. That is r²SCAN, a meta-GGA functional, with the D3(BJ) correction for dispersion forces. DFT starts from a learned potential's guess (PET-MAD or PET-OMat) where that lies near the starting structure, and from the starting structure too where the guess goes far. A few collinear magnetic orders are tried wherever a moment survives, and the relaxation keeps the starting symmetry unless such an order lowers it. All this is at 0 K, for perfectly ordered crystals, without zero-point energy, spin–orbit coupling or a Hubbard U. D3 adds an attraction between pairs of atoms, whose strength goes by their elements and their numbers of neighbours. It is used with Becke–Johnson damping and without its three-body term. D4 has one, but its pair terms differ too, since they depend on charges and have other fitted numbers. In the binding between layers, chains or molecules, that difference outweighed the triples in about half of 38 crystals that we compared. For some elements the pairs' strength can change abruptly with the number of neighbours, which put steps of up to 75 meV per atom in the energies of their measured crystals as we scaled the cells. Such steps turned up with Cr, Mn, Fe, Co, Ni, Ge, Mo, Tc, Ru, Pd, In, Sn, W, Re, Tl and Pb, though seldom with some of them.", "caveats": ["Spin–orbit coupling, which is left out, may narrow or close this gap. In our tests on 186 insulators with lead, pooled over methods from PBE and r²SCAN to hybrids and G₀W₀, it took 0.3 eV off the gap in the median, and up to 1.4."]}, "notes": ["The dispersion term of r²SCAN+D3 can change abruptly with an atom's number of neighbours. As we scaled measured crystals' cells, this put steps of up to 6 meV per atom in the energies of some with Pb. We didn't check this crystal or its elements' references for such a step. One could make its cell and energy wrong."], "values": {"volume_Å3_per_atom": 28.94, "density_g_per_cm3": 8.21, "formation_energy_eV_per_atom": -0.677, "band_gap_eV": 0.6, "least_direct_gap_eV": 0.6, "magnetic_order": "none"}, "structure": {"cell": {"a": 6.14}, "sites": [["Pb", "4a", 0, 0, 0], ["Se", "4b", 0.5, 0.5, 0.5]], "relaxed_in": "r²SCAN+D3", "starting_structure": "a measured one from the Crystallography Open Database", "before_relaxation": {"space_group": "Fm-3m", "cell": {"a": 6.121}, "sites": [["Pb", "4a", 0, 0, 0], ["Se", "4b", 0.5, 0.5, 0.5]]}}, "measured": ["Measured at 298 K: a = 6.121 Å (Noda et al., Acta Crystallographica C, 1987; COD 9011360). The relaxed volume is 0.9% larger."], "notes_on_the_results": {"notes": ["Relaxed PbSe: space group Fm-3m, 2 atoms in the primitive cell, 28.94 Å³ per atom, 8.21 g/cm³", "Neighbours: Pb has 6 Se at 3.07 Å [PbSe₆ octahedron]. Se has 6 Pb at 3.07 Å.", "Formation energy: −0.677 eV per atom, from fcc Pb (space group Fm-3m) and trigonal Se (space group P3_121).", "Magnetism: no moments survive from a start with parallel spins.", "Band gap (r²SCAN+D3): 0.60 eV, direct, at L. Spin–orbit coupling, which is left out, may narrow or close this gap. In our tests on 186 insulators with lead, pooled over methods from PBE and r²SCAN to hybrids and G₀W₀, it took 0.3 eV off the gap in the median, and up to 1.4."]}, "run_times": {"this_calculation": ["r²SCAN+D3 single point, 2 runs (2 atoms): 1 s (9×9×9 k-mesh) and 3 s (6×6×6 k-mesh, spin-polarised) on 4 vCPUs (Intel Xeon).", "r²SCAN+D3 relaxation (2 atoms, 7×7×7 k-mesh, 4 steps): 3 s on 4 vCPUs (Intel Xeon).", "r²SCAN+D3 single point with band energies, 2 runs (2 atoms, 7×7×7 k-mesh): 1 s (bands at 3 k-points) and 2 s (bands at 73 k-points) on 4 vCPUs (Intel Xeon).", "s-dftd3, D3 dispersion energies at several volumes (2 atoms): 1 s on 4 vCPUs (AMD EPYC).", "Together these used 44 vCPU-seconds."]}}